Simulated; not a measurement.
{"formula": "ScSe2", "space_group": "C2/m", "property": "elastic stiffness", "method": {"name": "r²SCAN, from the stresses under strains of about 1% with the atoms relaxed, at 0 K", "program": "dft", "known_error": "In our tests of r²SCAN on semiconductors and insulators without moments, the bulk modulus was typically 6% from the measured one (167 crystals), and the shear modulus 4%, mostly too high (57)."}, "notes": ["The constants are the independent ones, in Voigt's notation, with x along a and y in the plane of a and b.", "The first three moduli are a polycrystal's, as Hill's means of Reuss's and Voigt's bounds, and they give the sound speeds and the Debye temperature. The hydrostatic bulk modulus is a single crystal's, in the limit of zero pressure. The minimum conductivity is Cahill's estimate of what vibrations alone would carry in the same solid fully disordered, at high temperature, and isn't the crystal's.", "An elastically stable crystal can still have unstable vibrations."], "caution": "The crystal's structure or ground state is in some doubt; see the notes after the results.", "structure": {"cell": {"a": 14.258, "b": 3.891, "c": 5.368, "beta": 99.61}, "sites": [["Sc", "4i", 0.1761, 0, 0.2168], ["Se", "4i", 0.1872, 0, 0.7228], ["Se", "4i", 0.459, 0, 0.7884]], "relaxed_in": "r²SCAN", "starting_structure": "a calculated one from the Alexandria database"}, "values": {"bulk_modulus_GPa": 44.4, "shear_modulus_GPa": 28.0, "young_modulus_GPa": 69.4, "poisson_ratio": 0.24, "elastically_stable": true, "elastic_constants_GPa": {"C11": 62.1, "C12": 20.4, "C13": 20.4, "C22": 96.4, "C23": 17.6, "C33": 155, "C44": 22.9, "C55": 22.4, "C66": 24.7, "C15": 11.7, "C25": 0.9, "C35": -6.7, "C46": 4.1}, "density_g_per_cm3": 4.59, "hydrostatic_bulk_modulus_GPa": 41.1, "bulk_modulus_bounds_GPa": [41.1, 47.8], "shear_modulus_bounds_GPa": [25.0, 31.0], "universal_anisotropy_index": 1.3, "bulk_over_shear_modulus": 1.59, "young_moduli_along_x_y_z_GPa": [49.1, 88.7, 141], "linear_compressibilities_along_x_y_z_per_TPa": [13.9, 6.84, 3.58], "longitudinal_sound_speed_km_per_s": 4.22, "transverse_sound_speed_km_per_s": 2.47, "mean_sound_speed_km_per_s": 2.74, "debye_temperature_K": 281, "minimum_lattice_thermal_conductivity_W_per_m_K": 0.6}, "ground_state": {"method": "r²SCAN", "program": "dft", "energy_above_hull_meV_per_atom": 58, "magnetic_order": "none"}, "notes_on_the_results": {"notes": ["The remaining notes are on the crystal's structure and ground state.", "In r²SCAN, a gap as narrow as this crystal's is often half the real one, or less."]}, "run_times": {"this_property": ["r²SCAN relaxation in a fixed cell for the elastic constants, 8 runs (6 atoms, 3,757 k-points): from 2.5 min to 6.8 min (both of those: 6 steps) on 16 vCPUs (AMD EPYC), summing to 34 min."]}}